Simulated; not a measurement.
{"formula": "MgCo2IrC", "space_group": "P4/mmm", "property": "optical response and colour of a metal", "method": {"name": "r²SCAN", "program": "dft", "known_error": "In our tests on 21 metals, its reflectance near 633 nm missed the measured one by 4 percentage points in the median, but by 19 to 28 in copper, TiN and AuAl₂, and in an earlier test by 38 in VN."}, "notes": ["The spectrum is that of independent particles, without local fields or spin–orbit coupling. The free electrons' damping isn't calculated, but taken as 0.1 eV. The transitions between bands are smeared by 0.1 eV, and their lifetimes, which would smooth peaks and dips, are left out.", "A reflectance is a flat surface's at normal incidence, and the colour is that of its mirror reflection in daylight. They and ε are means over polarisations. The film is free-standing and has that mean ε, and the sunlight is AM1.5G. The sphere is far smaller than the wavelength, and a value for a range is a mean over photon energy.", "These are the figures of the magnetic order that is given, and can change much with that order. The plasma energy and colour can be far off if the moments are false.", "The lowest plasmon is taken as the first energy at which ε₁ rises through zero with an ε₂ under 2, or under 5 if that zero is sharp. The strongest peak of energy loss can lie far higher. Over 8 eV ε₁ often grazes zero, so the plasmon can be many eV wide, and another zero could have counted. Its energy hasn't been tested against measurement.", "The remaining notes are on the crystal's structure and ground state.", "r²SCAN puts the magnetic metals Cr, Fe and Co too low in energy beside many of their compounds, so one that has been made can seem unstable, most of all where that element is among its competing phases.", "r²SCAN can give a metal moments that are too large, or that the real one lacks, and can choose the wrong order."], "structure": {"cell": {"a": 3.854, "c": 3.993}, "sites": [["Mg", "1a", 0, 0, 0], ["Co", "2e", 0, 0.5, 0.5], ["Ir", "1c", 0.5, 0.5, 0], ["C", "1d", 0.5, 0.5, 0.5]], "relaxed_in": "r²SCAN", "starting_structure": "a calculated one from the Alexandria database"}, "values": {"unscreened_plasma_energy_of_free_electrons_eV": 3.15, "polarisation_of_plasmon_and_onset": "none, as they are those of the mean ε", "lowest_plasmon_eV": 16.63, "interband_onset_eV": null, "reflectance_percent": {"450 nm": 46, "550 nm": 56, "633 nm": 59, "650 nm": 58}, "permittivity_at_633_nm": {"ε1": -1.7, "ε2": 25}, "interband_ε2": {"0.5 eV": 9.1, "0.75 eV": 17, "1 eV": 29, "1.25 eV": 31, "1.5 eV": 30, "2 eV": 24, "3 eV": 11, "5 eV": 8.1}, "plasmonic_quality_−ε1/ε2_at_633_nm": 0.07, "colour_CIELAB": {"L*": 79, "a*": -1, "b*": 10, "C*": 10}, "sunlight_absorbed_by_an_opaque_piece_percent": 46, "daylight_through_a_10_nm_film_percent": 24, "width_of_hyperbolic_range_eV": 0.0, "absorption_of_a_small_sphere_in_water_um2_per_um3": {"400 to 700 nm": 18, "700 to 1350 nm": 3.9}, "mean_interband_ε2_from_800_to_2500_nm": 24}, "ground_state": {"method": "r²SCAN", "program": "dft", "energy_above_hull_meV_per_atom": 107, "magnetic_order": "antiferromagnetic"}, "notes_on_the_results": {"notes": ["The free electrons' plasma energy is 3.15 eV (3.2 across c and 3.1 along c). The mean ε₁ first rises through zero at 0.54 eV, but with an ε₂ of 16 that is too damped to count as a plasmon. The lowest zero that is sharp, or has little loss, is the plasmon at 16.63 eV.", "Up to 8 eV, the mean ε₂ of the transitions between bands has local peaks of 32 at 1.2 eV and 9.6 at 4.6 eV. It is already over 1 at 0.3 eV, the lowest energy that is looked at, so no onset is given. A clear window, in which it stays under 1 just above the plasmon, is looked for only where the plasmon lies under 5 eV.", "At 633 nm, by axis, ε is 0.90 + 25i across c and −6.8 + 26i along c. Depending on the polarisation, it reflects 56% across c and 63% along c, a contrast of 7 points.", "Between 0.5 and 5 eV, a small sphere of it in water absorbs with its most prominent peak at 3.68 eV, where its cross-section for each volume is 41 μm² per μm³ and ε is 0.19 + 7.1i for the polarisation that absorbs most. The sphere's plasmon needs ε₁ near −3.5 and a small ε₂.", "From 6.89 eV to 7.47 eV, ε₁ is negative for one polarisation and positive for another, and that is the widest of several such stretches. But to count as hyperbolic it has to be larger in size than ε₂ in both, and no such range is 0.05 eV wide. Within that stretch it comes nearest at 7.24 eV, where ε is 0.73 + 5.8i across c and −0.52 + 6.2i along c."]}, "run_times": {"this_property": ["r²SCAN single point with independent-particle optics (10 atoms, 810 k-points, 405-point k-mesh for the optics, 135 bands, k·p interpolation between the k-points, spin-polarised): 68 s on 16 vCPUs (Intel Xeon)."]}}